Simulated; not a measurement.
{"formula": "V3Rh", "space_group": "Cmcm", "property": "plasma frequency and Fermi velocity", "method": {"name": "r²SCAN", "program": "The DFT code and BoltzTraP2 26.3.1", "known_error": "In our tests on 28 metals, its plasma frequencies missed the measured ones by 13% in the median and were mostly too high, most of all in the magnets Fe and FeSn, at 1.7 and 2.6 times the measured."}, "notes": ["BoltzTraP2 interpolated the bands from 324 irreducible k-points. The sums over the Fermi surface are at 300 K, without spin–orbit coupling. The plasma frequency is Drude's, unscreened. All electrons are taken to have one mean free path λ, which isn't calculated. Correlations that make electrons heavier are left out."], "caution": "The crystal's structure or ground state is in some doubt; see the notes after the results.", "values": {"plasma_frequency_eV": 3.78, "rms_fermi_velocity_1e5_m_per_s": 3.54, "resistivity_times_mean_free_path_1e-16_ohm_m2": 13.2, "lowest_plasma_frequency_eV": 3.51, "highest_plasma_frequency_eV": 3.93, "resistivity_times_mean_free_path_along_best_axis_1e-16_ohm_m2": 12.2, "resistivity_times_mean_free_path_along_worst_axis_1e-16_ohm_m2": 14.4}, "structure": {"cell": {"a": 5.988, "b": 8.464, "c": 4.169}, "sites": [["V", "4c", 0, 0.126, 0.25], ["V", "8g", 0.2392, 0.8767, 0.25], ["Rh", "4c", 0, 0.6223, 0.25]], "relaxed_in": "r²SCAN", "starting_structure": "a calculated one from the Open Quantum Materials Database"}, "ground_state": {"method": "r²SCAN", "program": "dft", "energy_above_hull_meV_per_atom": 66, "magnetic_order": "none"}, "notes_on_the_results": {"notes": ["The plasma frequency is 3.93 eV along a, 3.89 along b and 3.51 along c, with a root mean square of 3.78. On their own k-mesh, these sums have 0.58 states per eV and atom at the Fermi level.", "The resistivity times λ is 12.2 × 10⁻¹⁶ Ω m² along b, 13.3 along a and 14.4 along c, with a harmonic mean of 13.2.", "The remaining notes are on the crystal's structure and ground state.", "The crystal lies 66 meV per atom above another structure of this formula, a measured one (COD 1538188) in space group Pm-3n."]}, "run_times": {"this_property": ["r²SCAN single point with band energies (8 atoms, 420 k-points, bands at 128 k-points): 21 s on 4 vCPUs (Intel Xeon).", "r²SCAN single point with band energies, 2 runs (8 atoms, 420 k-points): 9 s (bands at 320 k-points) and 10 s (bands at 324 k-points) on 16 vCPUs (Intel Xeon).", "BoltzTraP2, band interpolation and Boltzmann transport, 2 runs (8 atoms, 11 bands): 6 s (128 irreducible k-points) and 6 s (324 irreducible k-points) on 4 vCPUs (AMD EPYC).", "Together these used 7.3 vCPU-minutes."]}}